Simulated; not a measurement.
{"material": "amorphous SiO₂/largely crystalline HfO₂ with an oxide layer of 75% Ti and 25% Ga", "family": "dipole layers between amorphous silica and largely crystalline hafnia", "design": {"dopant": "Ga", "codopant": "Ti", "share": 75}, "added_cations_1e14_per_cm2": {"Ga": 1.81, "Ti": 5.44}, "method": "Learned potentials made this structure. NEP89 quenched the two films, and PET-MAD relaxed them, and then, with every mass set to 25 u, melted the middle of the stack at 5000 K, held it at 3200 K for 4.5 ps, cooled it to 1400 K in 9 ps and then to 100 K, and relaxed it. r²SCAN at 500 eV (PAW, Γ point, dipole correction) then relaxed it for up to 12 steps, towards 0.12 eV/Å. Atoms tagged 0 stayed where the potentials put them, and those tagged 2 moved as one body. The undoped stacks' and crystalline oxides' values were calculated beforehand in the DFT code, with the same PAW files. A threshold shift is the vacuum step of a blank, which is the same stack with a layer of HfO₂, less this stack's.", "check_against_measurements": "This method missed its check: for six elements, differences between mean shifts were 0.32 V off, where 0.25 was allowed and predicting no change gives 0.44. That supports a large change's direction, and not its size. The other quantities are unchecked. No measured shift was compared for Ga. Measured with Ti alone, in other stacks: about +0.25 V for 1 nm of its oxide (Maeng et al., Applied Physics Letters 96, 082905, 2010).", "limits": "There is no silicon channel, gate metal or fixed charge, and the layer was put at the interface by hand. The potentials have no explicit long-range electrostatics. PET-MAD's energies favour large dipoles more than r²SCAN's do, so it probably exaggerates differences between layers. The slab's free faces can set its gap. The melt's height is fixed by an assumed volume for each oxide, which the added thickness mostly repeats.", "note": "This is one small glass. Its step scatters from glass to glass by 0.6 to 1.2 V, depending on the layer, so only the mean of many is a prediction. A state's shares are as the DFT code divides it among the atoms, and another division would give other shares.", "zero_of_the_shifts": "The blank only adds HfO₂ to HfO₂, which should shift nothing, yet its vacuum step lies 0.26 ± 0.05 V from that of the stack with no layer, for an unknown cause. So the zero of these shifts is unsure by about that much, and those from the blank were mostly more negative than the measured ones.", "threshold_shift_of_all_cells_V": {"mean": 0.003, "standard_error": 0.065, "cells": 126, "mean_from_the_stack_with_no_layer": 0.259}, "r2SCAN": {"vacuum_step_hafnia_less_silica_eV": -1.474, "slab_gap_eV": 3.047, "highest_filled_state_shares": {"Si": 0.0, "O": 0.95, "Hf": 0.04, "Ti": 0.0, "Ga": 0.0}, "lowest_empty_state_shares": {"Si": 0.01, "O": 0.22, "Hf": 0.01, "Ti": 0.76, "Ga": 0.0}, "threshold_shift_V": 0.233, "largest_force_left_eV_per_angstrom": 0.085, "dopants": {"Ga": {"effective_coordination_number": 4.66, "oxygen_bond_angstrom": 1.907, "share_of_its_oxygens_on_Si": 0.27, "share_of_its_oxygens_on_Hf": 0.55}, "Ti": {"effective_coordination_number": 4.21, "oxygen_bond_angstrom": 1.847, "share_of_its_oxygens_on_Si": 0.4, "share_of_its_oxygens_on_Hf": 0.35}}, "Si_O_Si_bridges": 41, "oxygens_on_one_Si": 14, "O_O_bonds": 0}, "structure_from_the_learned_potentials": {"cell_angstrom": [10.5, 10.5, 29.0], "elements": "Si Si O O O O Si Si O Si Si Si O O Si O O O O O Si Si Si O Si Si O O Si Si O Si O O O O O Si Si O O O O O O O O O O O Si O Si O O O Si O O O Si O O O O O O O O Si Si O O O O O Hf Hf Hf O O O Hf O O O O O Hf O Hf O Hf O O O O Hf O O Hf O Hf Hf Hf O O Hf Hf O Hf O O O O O Hf O O O O O Hf Hf Hf O Hf O Hf O O O O O O Hf O O O O O Hf O Hf O Ti Ti O O O Ti O O O Ga O Ga O O O O O O Ti Ti O Ti", "tags": "11101110100010000010101010011111000100001110011001001010010111100110010111211111121212222121212112221222111211222212111221212112221111222222112111111111111111111111111", "positions_angstrom": [[0.545, 1.421, 10.631], [8.16, 1.087, 9.289], [1.878, 5.632, 9.633], [2.651, 1.291, 7.282], [8.07, 2.187, 13.372], [0.953, 0.636, 17.879], [2.879, 8.528, 12.702], [8.625, 1.405, 6.173], [10.279, 7.979, 14.195], [2.862, 2.906, 7.213], [1.826, 6.92, 8.566], [10.411, 3.842, 6.123], [3.938, 5.748, 15.42], [6.499, 3.457, 7.446], [7.624, 4.631, 7.49], [4.256, 3.054, 6.291], [7.015, 5.874, 6.666], [8.949, 10.359, 5.75], [9.492, 9.067, 11.796], [7.37, 8.236, 5.625], [7.842, 5.01, 15.391], [3.783, 0.12, 7.32], [2.316, 4.067, 9.967], [3.461, 9.398, 6.289], [7.844, 9.028, 11.67], [7.291, 8.768, 8.831], [8.755, 1.414, 7.816], [9.724, 0.176, 14.421], [0.71, 6.675, 13.751], [7.491, 3.998, 10.334], [9.066, 9.727, 19.692], [4.763, 4.491, 14.763], [2.096, 7.242, 5.42], [6.136, 8.044, 7.941], [7.091, 1.838, 5.687], [1.091, 2.95, 10.273], [9.135, 4.276, 7.036], [0.604, 6.722, 5.907], [6.324, 7.329, 6.477], [3.176, 3.6, 8.671], [9.623, 0.936, 10.027], [2.131, 7.137, 13.133], [7.484, 2.41, 9.954], [7.843, 4.937, 9.054], [9.776, 2.42, 5.541], [7.506, 8.169, 10.315], [1.57, 8.38, 9.225], [1.421, 3.504, 6.706], [3.222, 7.095, 7.742], [8.657, 4.295, 11.445], [3.409, 7.758, 6.264], [8.639, 8.682, 7.872], [4.849, 3.749, 11.836], [4.869, 7.239, 5.755], [3.206, 8.804, 11.135], [10.0, 7.893, 5.642], [8.78, 8.806, 6.223], [1.794, 9.662, 13.139], [7.026, 10.352, 9.079], [6.018, 4.373, 10.881], [9.357, 4.832, 12.783], [5.196, 2.221, 12.172], [0.228, 1.218, 12.262], [5.224, 0.85, 7.095], [3.758, 9.966, 8.781], [5.597, 3.141, 17.593], [3.361, 3.966, 11.193], [0.204, 5.249, 5.286], [0.657, 6.54, 7.524], [2.567, 9.529, 9.831], [5.748, 2.313, 6.574], [7.212, 8.282, 12.962], [5.509, 5.793, 17.774], [3.698, 0.654, 17.842], [7.882, 2.557, 23.708], [0.01, 4.451, 18.061], [10.324, 7.805, 19.578], [7.439, 2.429, 18.221], [4.82, 7.575, 19.5], [3.723, 9.405, 19.759], [3.596, 5.732, 19.499], [2.632, 6.062, 23.702], [7.678, 9.543, 18.29], [10.324, 2.56, 23.651], [0.264, 2.071, 15.555], [7.884, 6.056, 23.703], [2.625, 9.561, 23.706], [10.278, 7.812, 21.694], [9.028, 7.809, 23.281], [6.255, 9.597, 20.044], [6.442, 9.557, 22.181], [6.158, 2.446, 19.989], [9.029, 0.806, 23.283], [1.34, 7.76, 18.362], [7.555, 4.303, 21.892], [8.191, 6.326, 16.336], [9.198, 7.975, 17.882], [3.776, 0.808, 23.281], [5.028, 0.807, 21.696], [7.557, 0.804, 21.895], [5.272, 4.388, 19.386], [5.028, 7.806, 21.694], [3.776, 7.81, 23.278], [3.778, 4.309, 23.283], [4.98, 0.58, 19.554], [0.46, 9.258, 16.324], [7.578, 4.417, 18.707], [1.192, 6.062, 22.175], [3.782, 2.52, 17.098], [1.053, 9.691, 20.03], [6.442, 6.056, 22.18], [7.556, 7.808, 21.893], [5.028, 4.307, 21.698], [10.279, 0.808, 21.695], [8.722, 3.8, 16.069], [10.325, 6.061, 23.648], [0.313, 4.052, 16.083], [4.142, 3.071, 15.223], [0.974, 2.763, 20.014], [2.306, 7.812, 21.887], [2.307, 0.811, 21.89], [8.963, 1.017, 17.698], [6.441, 2.554, 22.181], [2.007, 4.395, 19.111], [1.189, 9.561, 22.176], [3.617, 3.119, 19.172], [2.282, 9.471, 18.312], [10.32, 9.561, 23.651], [1.193, 2.56, 22.178], [2.631, 2.561, 23.707], [5.924, 7.945, 15.603], [6.544, 7.907, 18.288], [6.287, 4.651, 15.346], [8.296, 5.366, 13.88], [5.067, 9.557, 23.649], [9.029, 4.305, 23.279], [5.073, 2.557, 23.655], [5.074, 6.061, 23.654], [7.877, 9.557, 23.714], [2.307, 4.31, 21.892], [6.141, 6.105, 20.157], [9.477, 4.462, 19.779], [10.279, 4.306, 21.693], [10.264, 0.935, 19.544], [8.854, 2.469, 19.737], [9.443, 8.143, 16.082], [5.927, 8.943, 14.088], [6.424, 0.638, 18.064], [2.163, 3.777, 17.116], [3.829, 8.035, 17.619], [10.2, 0.426, 16.382], [0.712, 5.765, 15.11], [0.808, 5.838, 20.096], [4.254, 8.623, 13.485], [6.561, 1.232, 12.812], [10.292, 3.741, 13.604], [7.512, 6.287, 18.209], [4.81, 4.663, 13.174], [1.695, 0.342, 10.232], [8.802, 6.35, 19.654], [10.432, 5.998, 12.491], [8.363, 9.529, 16.195], [6.091, 0.188, 14.252], [0.006, 9.665, 13.132], [9.757, 1.978, 13.702], [7.318, 0.045, 11.636], [4.787, 6.917, 16.527]]}, "structure_after_r2SCAN": {"cell_angstrom": [10.5, 10.5, 29.0], "elements": "Si Si O O O O Si Si O Si Si Si O O Si O O O O O Si Si Si O Si Si O O Si Si O Si O O O O O Si Si O O O O O O O O O O O Si O Si O O O Si O O O Si O O O O O O O O Si Si O O O O O Hf Hf Hf O O O Hf O O O O O Hf O Hf O Hf O O O O Hf O O Hf O Hf Hf Hf O O Hf Hf O Hf O O O O O Hf O O O O O Hf Hf Hf O Hf O Hf O O O O O O Hf O O O O O Hf O Hf O Ti Ti O O O Ti O O O Ga O Ga O O O O O O Ti Ti O Ti", "tags": "11101110100010000010101010011111000100001110011001001010010111100110010111211111121212222121212112221222111211222212111221212112221111222222112111111111111111111111111", "positions_angstrom": [[0.548, 1.439, 10.602], [8.153, 1.096, 9.29], [1.88, 5.638, 9.631], [2.651, 1.291, 7.282], [8.072, 2.196, 13.419], [1.012, 0.895, 17.837], [2.888, 8.52, 12.68], [8.625, 1.405, 6.173], [10.29, 8.136, 14.208], [2.862, 2.906, 7.213], [1.826, 6.92, 8.566], [10.411, 3.842, 6.123], [3.841, 5.942, 15.356], [6.499, 3.457, 7.446], [7.624, 4.631, 7.49], [4.256, 3.054, 6.291], [7.015, 5.874, 6.666], [8.949, 10.359, 5.75], [9.56, 9.136, 11.795], [7.37, 8.236, 5.625], [7.75, 5.157, 15.487], [3.783, 0.12, 7.32], [2.311, 4.075, 9.958], [3.461, 9.398, 6.289], [7.914, 9.065, 11.666], [7.291, 8.768, 8.831], [8.755, 1.414, 7.816], [9.86, 0.301, 14.421], [0.616, 6.79, 13.727], [7.445, 4.015, 10.327], [9.154, 10.004, 19.653], [4.693, 4.69, 14.731], [2.096, 7.242, 5.42], [6.136, 8.044, 7.941], [7.091, 1.838, 5.687], [1.078, 2.965, 10.236], [9.135, 4.276, 7.036], [0.604, 6.722, 5.907], [6.324, 7.329, 6.477], [3.176, 3.6, 8.671], [9.623, 0.958, 10.018], [2.04, 7.176, 13.062], [7.48, 2.423, 9.96], [7.843, 4.937, 9.054], [9.776, 2.42, 5.541], [7.552, 8.196, 10.32], [1.564, 8.383, 9.219], [1.421, 3.504, 6.706], [3.222, 7.095, 7.742], [8.541, 4.351, 11.493], [3.409, 7.758, 6.264], [8.639, 8.682, 7.872], [4.828, 3.8, 11.832], [4.869, 7.239, 5.755], [3.212, 8.813, 11.119], [10.0, 7.893, 5.642], [8.78, 8.806, 6.223], [1.89, 9.716, 13.162], [7.026, 10.352, 9.079], [5.956, 4.396, 10.816], [9.258, 4.918, 12.807], [5.215, 2.29, 12.204], [0.259, 1.276, 12.24], [5.224, 0.85, 7.095], [3.758, 9.966, 8.781], [5.587, 3.424, 17.583], [3.33, 3.966, 11.203], [0.204, 5.249, 5.286], [0.657, 6.54, 7.524], [2.562, 9.533, 9.819], [5.748, 2.313, 6.574], [7.288, 8.311, 12.959], [5.447, 6.109, 17.779], [3.751, 0.948, 17.856], [7.91, 2.872, 23.695], [-0.042, 4.762, 18.064], [10.342, 8.1, 19.565], [7.516, 2.784, 18.038], [4.785, 7.797, 19.451], [3.827, 9.671, 19.723], [3.58, 6.04, 19.498], [2.66, 6.376, 23.689], [7.704, 9.844, 18.305], [10.351, 2.874, 23.638], [0.194, 2.299, 15.552], [7.912, 6.37, 23.69], [2.653, 9.875, 23.693], [10.305, 8.127, 21.681], [9.056, 8.124, 23.268], [6.389, 10.006, 20.047], [6.469, 9.871, 22.168], [6.159, 2.764, 19.994], [9.057, 1.121, 23.27], [1.377, 8.052, 18.384], [7.582, 4.618, 21.878], [8.195, 6.466, 16.378], [9.178, 8.197, 17.881], [3.803, 1.123, 23.268], [5.055, 1.122, 21.683], [7.585, 1.119, 21.882], [5.302, 4.649, 19.395], [5.056, 8.121, 21.681], [3.803, 8.124, 23.265], [3.806, 4.624, 23.27], [5.08, 0.912, 19.537], [0.467, 9.441, 16.347], [7.532, 4.729, 18.739], [1.22, 6.376, 22.162], [3.769, 2.797, 17.12], [1.126, 10.018, 20.024], [6.47, 6.37, 22.167], [7.584, 8.123, 21.88], [5.055, 4.622, 21.685], [10.307, 1.123, 21.682], [8.511, 3.878, 16.241], [10.352, 6.376, 23.635], [0.261, 4.247, 16.146], [4.092, 3.275, 15.225], [0.987, 3.062, 19.993], [2.333, 8.127, 21.874], [2.335, 1.126, 21.877], [9.03, 1.268, 17.672], [6.469, 2.869, 22.168], [1.99, 4.711, 19.098], [1.217, 9.876, 22.163], [3.601, 3.454, 19.147], [2.356, 9.752, 18.324], [10.348, 9.876, 23.638], [1.22, 2.875, 22.165], [2.658, 2.875, 23.694], [5.98, 8.057, 15.611], [6.56, 8.213, 18.332], [6.176, 4.924, 15.381], [8.24, 5.382, 13.969], [5.094, 9.871, 23.636], [9.057, 4.62, 23.266], [5.1, 2.871, 23.642], [5.102, 6.375, 23.641], [7.905, 9.872, 23.701], [2.334, 4.625, 21.878], [6.143, 6.396, 20.145], [9.445, 4.753, 19.803], [10.306, 4.621, 21.68], [10.31, 1.24, 19.511], [8.865, 2.764, 19.629], [9.461, 8.39, 16.083], [5.938, 8.939, 14.03], [6.508, 0.977, 18.021], [2.092, 4.019, 17.1], [3.832, 8.316, 17.546], [10.235, 0.638, 16.39], [0.64, 5.886, 15.088], [0.817, 6.138, 20.086], [4.276, 8.477, 13.451], [6.575, 1.262, 12.782], [10.256, 3.848, 13.555], [7.522, 6.603, 18.234], [4.806, 4.77, 13.136], [1.688, 0.345, 10.221], [8.803, 6.646, 19.695], [10.262, 6.142, 12.504], [8.388, 9.784, 16.188], [6.006, 0.187, 14.159], [0.096, 9.796, 13.1], [9.776, 2.078, 13.676], [7.368, 0.079, 11.626], [4.713, 7.118, 16.464]]}, "run_times": ["melt and quench of 2 cells with the learned potential PET-MAD, 64 runs (167 atoms): 2,525 to 5,817 s each on 4 vCPUs (AMD EPYC, Intel Xeon).", "r²SCAN relaxation, 128 runs (167 atoms): 104 to 1,191 s each on 16 vCPUs (AMD EPYC, Intel Xeon).", "HSE06 single point, 4 runs (167 atoms): 773 to 1,158 s each on 16 vCPUs (Intel Xeon)."]}